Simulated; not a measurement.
{"property": "binding energies and charge levels of a defect pair", "host": "diamond", "formula": "C", "space_group": "Fd-3m", "defect": "Ge on a site of C next to an interstitial C", "symbol": "Ge_C–C_i", "method": "The defects' values and the gaps are calculated by DFT, and not measured. The main ones are the hybrid HSE06's, with r²SCAN's beside them where those were obtained. The program is the DFT code, a plane-wave PAW code, at 420 eV, with one mean-value k-point in each supercell. In every functional the cell is held at r²SCAN's lattice, and the host's sites and the distances between them are r²SCAN's. At each charge r²SCAN relaxed many starts in the small cell (sites, bonds made or broken, spins and random moves), and the best of those in the main cell. HSE06 then relaxed the best few at the charges that might be stable, with further starts where a carrier might settle on one atom. In the main cell the lowest states' energies add r²SCAN's change from that k-point to a 2×2×2 mesh. Charged cells have Kumagai and Oba's correction (Phys. Rev. B 89, 195205), by our own code, with the static permittivity. Band edges are the perfect crystal's in the same functional, a hybrid's from a coarse mesh plus r²SCAN's change to a fine one, and they aren't shifted to the measured gap. As a check of the size, r²SCAN's lowest structures were relaxed again in the large cell. There is no spin–orbit coupling, dispersion term or vibrational energy. Each run's spin is collinear and fixed. Open shells with no net spin were tried only on dangling bonds in a covalent crystal, or where some moments had turned over by themselves. Holes on separate anions were mostly tried only with parallel spins, so their net spin is undecided.", "known_error": "Against 60 measured levels of pairs, most of them in Si and none a deep one in an oxide, this method's HSE06 missed by 0.09 eV on average and by at most 0.42, so close levels or spins may be in the wrong order, and 14 of the 60 came out metastable or at or beyond a band's edge. Against 18 measured binding energies HSE06 missed by 0.21 eV on average and by at most 0.74, nearly always binding too strongly. Other functionals' values weren't checked against measurements. Levels in wide-gap oxides and nitrides are probably less sure, since they move with the share of exact exchange. The large cell moved about 95% of r²SCAN's levels and bindings by 0.09 eV or less, though it tends to move a layered host's further. Searching 61 defects again, with three times the random moves, found a lower state in HSE06 for 5 of them, by 0.2 to 0.5 eV, and at 7 of 183 stable charges.", "definitions": "The two parts are nearest neighbours of their kinds of site, and an interstitial lies beside its partner or on an atom beside it. A binding energy is the separate parts' energy less the pair's, so it's positive where they attract. At a fixed charge the parts share it in the cheapest way that their counted states allow, which may leave a hole (h⁺) or an electron (e⁻) to the crystal. At a given Fermi level each has its own stable charge, and electrons come and go at that level. A neutral defect is the lowest of its neutral state and its charged ones with their carriers given to the crystal, at the band's edge or self-trapped. Each charge has the lowest sites, shape and spin that were found for it, so a level may join states on unlike sites. Levels are thermodynamic. Stable charges, structures and unlabelled values are HSE06's. A level at or just beyond an edge is of a localised state, and may lie inside the real gap, above all where HSE06's is too narrow. Another functional's values are for the same charges, from its own valence band, and may lie outside its own gap. They're left out where no such state was obtained in it, or its lowest isn't counted. A state isn't counted if a carrier has over 30% of its weight spread on the far half of the atoms, so shallow, hydrogen-like levels are missing, and such a donor or acceptor shows as charged across the gap. Nor is one in which the host breaks down at an extreme charge, by joining its anions with more holes than the parts bring or by further atoms leaving their sites, though most that have a milder charge's shape do count, as do most pairs with v_O at +2. Such states weren't searched in full. A state's energy is its cell's less the perfect cell's, with its electrons exchanged at the valence band's top and no reservoir for its atoms. Its nearest atoms are in Å from its middle. An atom's moment is the spin in its share of the cell, which can be a neighbour's dangling bond's. A small v is a vacancy.", "notes_with_values_in_HSE06_unless_they_name_another_method": ["Some of these results are doubtful; see the notes after them."], "band_gap_eV": {"HSE06": 5.3, "r2SCAN": 4.36}, "binding_energies": {"at_fixed_charge": [{"reaction": "Ge_C(0) + C_i(+1) → Ge_C–C_i(+1)", "binding_eV": {"HSE06": 1.23, "r2SCAN": 1.24, "r2SCAN_in_the_large_cell": 1.29}}, {"reaction": "Ge_C(0) + C_i(0) → Ge_C–C_i(0)", "binding_eV": {"HSE06": 1.38, "r2SCAN": 1.36, "r2SCAN_in_the_large_cell": 1.42}}, {"reaction": "Ge_C(0) + C_i(-1) → Ge_C–C_i(-1)", "binding_eV": {"HSE06": 2.55, "r2SCAN": 2.45, "r2SCAN_in_the_large_cell": 2.48}}, {"reaction": "Ge_C(0) + C_i(-2) → Ge_C–C_i(-2)", "binding_eV": {"HSE06": 2.63, "r2SCAN": 2.56, "r2SCAN_in_the_large_cell": 2.57}}], "by_fermi_level_in_HSE06": [{"fermi_level": "the valence band's top", "reaction": "Ge_C(0) + C_i(+1) → Ge_C–C_i(+1)", "binding_eV": {"HSE06": 1.23}}, {"fermi_level": "mid-gap", "reaction": "Ge_C(0) + C_i(0) → Ge_C–C_i(0)", "binding_eV": {"HSE06": 1.38}}, {"fermi_level": "the conduction band's bottom", "reaction": "Ge_C(0) + C_i(-2) → Ge_C–C_i(-2)", "binding_eV": {"HSE06": 2.63}}], "between_neutral_defects_in_HSE06": {"binding_eV": {"HSE06": 1.38}, "with_their_carriers_in_the_crystal": []}}, "stable_charges_in_HSE06": [1, 0, -1, -2], "charge_transition_levels": [{"transition": "(+1/0)", "above_valence_band_eV": {"HSE06": 0.95, "r2SCAN": 0.47, "r2SCAN_in_the_large_cell": 0.45}, "below_conduction_band_in_HSE06_eV": 4.35}, {"transition": "(0/-1)", "above_valence_band_eV": {"HSE06": 3.05, "r2SCAN": 2.58, "r2SCAN_in_the_large_cell": 2.58}, "below_conduction_band_in_HSE06_eV": 2.25}, {"transition": "(-1/-2)", "above_valence_band_eV": {"HSE06": 5.2, "r2SCAN": 4.61, "r2SCAN_in_the_large_cell": 4.58}, "below_conduction_band_in_HSE06_eV": 0.11}], "parts_alone": {"Ge_C": {"stable_charges_in_HSE06": [0], "charge_transition_levels": []}, "C_i": {"stable_charges_in_HSE06": [1, 0, -1, -2], "charge_transition_levels": [{"transition": "(+1/0)", "above_valence_band_eV": {"HSE06": 1.1, "r2SCAN": 0.59, "r2SCAN_in_the_large_cell": 0.58}, "below_conduction_band_in_HSE06_eV": 4.21}, {"transition": "(0/-1)", "above_valence_band_eV": {"HSE06": 4.23, "r2SCAN": 3.67, "r2SCAN_in_the_large_cell": 3.65}, "below_conduction_band_in_HSE06_eV": 1.08}, {"transition": "(-1/-2)", "above_valence_band_eV": {"HSE06": 5.27, "r2SCAN": 4.73, "r2SCAN_in_the_large_cell": 4.67}, "below_conduction_band_in_HSE06_eV": 0.03}]}}, "states": [{"method": "HSE06, with r²SCAN's change to the finer mesh in its energy", "charge": 2, "stable_for_fermi_levels_eV": null, "net_spin_μB": 0, "structure": "One Ge lies on a 4-fold site of C, with 5 C at 1.78 to 2.31 Å. One C lies 0.72 Å from a 4-fold site of C, with 3 C at 1.30 to 1.39 Å. Those two atoms are 2.77 Å apart. Of the host's other atoms, these have drawn apart: C–C from 1.54 to 2.35 Å.", "energy_eV": {"HSE06": -4279.758}, "of_which_Kumagai_Oba_correction_eV": 1.631}, {"method": "HSE06, with r²SCAN's change to the finer mesh in its energy", "charge": 1, "stable_for_fermi_levels_eV": [0.0, 0.95], "net_spin_μB": 1, "structure": "One Ge lies on a 4-fold site of C, with 4 C at 1.78 to 1.82 Å. One C lies 0.67 Å from a 4-fold site of C, with 3 C at 1.30 to 1.39 Å. Those two atoms are 2.64 Å apart. Of the host's other atoms, these have drawn apart: C–C from 1.54 to 2.30 Å and C–C from 1.54 to 2.13 Å. Its largest moments, in μB, are 0.53 on C and 0.10 on C.", "energy_eV": {"HSE06": -4279.998}, "of_which_Kumagai_Oba_correction_eV": 0.517, "nearest_atoms": ["C 0.90 -0.33 0.91", "Ge -0.90 0.33 -0.91", "C 0.75 0.94 0.69", "C 1.83 -0.77 1.80", "C -0.01 -0.94 0.04", "C -1.98 1.36 0.06", "C 0.09 1.36 -1.99", "C -1.95 -0.69 -1.96", "C 0.82 -1.56 2.65"]}, {"method": "HSE06, with r²SCAN's change to the finer mesh in its energy", "charge": 0, "stable_for_fermi_levels_eV": [0.95, 3.05], "net_spin_μB": 0, "structure": "One Ge lies on a 4-fold site of C, with 4 C at 1.79 to 1.82 Å. One C lies 0.68 Å from a 4-fold site of C, with 3 C at 1.31 to 1.39 Å. Those two atoms are 2.60 Å apart. Of the host's other atoms, these have drawn apart: C–C from 1.54 to 2.16 Å and C–C from 1.54 to 2.31 Å. Its largest moments, in μB, are -0.64 on C and 0.59 on C. With opposed moments it may be a broken-symmetry stand-in, in which case the true spin state and the gaps to other spins may differ.", "energy_eV": {"HSE06": -4279.046}, "of_which_Kumagai_Oba_correction_eV": 0, "nearest_atoms": ["C -0.89 -0.33 -0.89", "Ge 0.89 0.33 0.89", "C -0.73 0.95 -0.73", "C -1.81 -0.78 -1.81", "C -0.01 -0.96 -0.01", "C 1.98 1.38 -0.07", "C -0.07 1.38 1.98", "C 1.96 -0.67 1.96", "C -2.67 -1.55 -0.83", "C -0.83 -1.55 -2.67"], "next_state_found": {"method": "HSE06, with r²SCAN's change to the finer mesh in its energy", "higher_by_eV": {"HSE06": 0.01}, "net_spin_μB": 2, "structure": "One Ge lies on a 4-fold site of C, with 4 C at 1.79 to 1.82 Å. One C lies 0.68 Å from a 4-fold site of C, with 3 C at 1.31 to 1.39 Å. Those two atoms are 2.59 Å apart. Of the host's other atoms, these have drawn apart: C–C from 1.54 to 2.16 Å and C–C from 1.54 to 2.31 Å. Its largest moments, in μB, are 0.65 on C, 0.61 on C and 0.10 on C."}}, {"method": "HSE06, with r²SCAN's change to the finer mesh in its energy", "charge": -1, "stable_for_fermi_levels_eV": [3.05, 5.2], "net_spin_μB": 1, "structure": "One Ge lies on a 4-fold site of C, with 5 C at 1.80 to 2.07 Å. One C lies 0.68 Å from a 4-fold site of C, with 3 C at 1.33 to 1.40 Å. Those two atoms are 2.43 Å apart. Of the host's other atoms, these have drawn apart: C–C from 1.54 to 2.17 Å and C–C from 1.54 to 2.38 Å. Its largest moments, in μB, are 0.65 on C.", "energy_eV": {"HSE06": -4275.996}, "of_which_Kumagai_Oba_correction_eV": 0.102, "nearest_atoms": ["C -0.82 -0.35 -0.82", "Ge 0.82 0.35 0.82", "C -0.58 0.93 -0.58", "C -1.75 -0.78 -1.75", "C 0.03 -1.06 0.03", "C 2.03 1.37 -0.04", "C -0.04 1.37 2.03", "C 1.96 -0.66 1.96"]}, {"method": "HSE06, with r²SCAN's change to the finer mesh in its energy", "charge": -2, "stable_for_fermi_levels_eV": [5.2, 5.3], "net_spin_μB": 0, "structure": "One Ge lies on a 4-fold site of C, with 5 C at 1.80 to 2.04 Å. One C lies 0.68 Å from a 4-fold site of C, with 3 C at 1.33 to 1.38 Å. Those two atoms are 2.40 Å apart. Of the host's other atoms, these have drawn apart: C–C from 1.54 to 2.17 Å and C–C from 1.54 to 2.37 Å.", "energy_eV": {"HSE06": -4270.8}, "of_which_Kumagai_Oba_correction_eV": 0.806, "nearest_atoms": ["C -0.81 -0.36 -0.81", "Ge 0.81 0.36 0.81", "C -0.58 0.93 -0.57", "C -1.74 -0.78 -1.73", "C 0.03 -1.06 0.03", "C 2.04 1.37 -0.02", "C -0.02 1.37 2.05", "C 1.97 -0.65 1.98"]}], "search": {"charges_tried": [-4, -3, -2, -1, 0, 1, 2, 3, 4], "r2SCAN_relaxations_in_the_small_cell": 497, "r2SCAN_relaxations_in_the_main_cell": 28, "HSE06_relaxations": 13}, "host_crystal": {"lattice": "relaxed in r²SCAN", "primitive_cell_Å": ["0.0000 1.7800 -1.7800", "-1.7800 -1.7800 0.0000", "0.0000 1.7800 1.7800"], "atoms_Å": ["C -1.3350 0.4450 -1.3350", "C -0.4450 1.3350 1.3350"], "static_permittivity_in_r2SCAN_xx_yy_zz": [5.8, 5.8, 5.8], "supercells": {"small": {"atoms": 96, "nearest_image_Å": 8.7}, "main": {"atoms": 216, "nearest_image_Å": 10.7, "matrix": [[-3, 0, 3], [-3, 0, -3], [-3, -6, -3]], "k_point": [0.23, -0.23, -0.25]}, "large": {"atoms": 512, "nearest_image_Å": 14.2}}}, "notes_on_the_results": {"notes_with_values_in_HSE06_unless_they_name_another_method": ["Ge_C–C_i(0) has another spin within 0.1 eV, so its spin is undecided.", "Ge_C–C_i(-2) moves, in r²SCAN, by -0.21 eV in the large cell, so its energy isn't converged with the size.", "C_i(0) has another spin within 0.1 eV, so its spin is undecided."]}, "run_times": ["search of many r²SCAN relaxations, four at a time, in the small cell, 13 runs (96 to 97 atoms): 341 to 778 s each on 16 vCPUs (AMD EPYC).", "r²SCAN relaxation, in the main cell, 29 runs: 29 to 167 s each on 8 vCPUs (AMD EPYC).", "HSE06 band edges, in the primitive cell (2 atoms): 8 s on 32 vCPUs (AMD EPYC).", "r²SCAN band edges, in the primitive cell, 2 runs (2 atoms): 6 to 27 s each on 32 vCPUs (AMD EPYC).", "HSE06 relaxation, in the main cell, 14 runs: 4 to 18 s each on one H100.", "r²SCAN single point, in the main cell on 2×2×2 k-points, 17 runs: 36 to 103 s each on 16 vCPUs (AMD EPYC, Intel Xeon).", "r²SCAN single point, in the main cell, 8 runs: 22 to 54 s each on 8 vCPUs (AMD EPYC).", "r²SCAN relaxation, in the large cell: 44 s on 32 vCPUs (AMD EPYC).", "r²SCAN relaxation, in the large cell, 4 runs: 6 to 9 s each on one H100."]}